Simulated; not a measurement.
{"formula": "CeOs2", "space_group": "P6_3/mmc", "property": "plasma frequency and Fermi velocity", "method": {"name": "r²SCAN", "program": "The DFT code and BoltzTraP2 26.3.1", "known_error": "In our tests on 28 metals, its plasma frequencies missed the measured ones by 13% in the median and were mostly too high, most of all in the magnets Fe and FeSn, at 1.7 and 2.6 times the measured."}, "notes": ["BoltzTraP2 interpolated the bands from 1254 irreducible k-points. The sums over the Fermi surface are at 300 K, without spin–orbit coupling. The plasma frequency is Drude's, unscreened. All electrons are taken to have one mean free path λ, which isn't calculated. Correlations that make electrons heavier are left out.", "Where Ce's 4f states lie at the Fermi level, their correlation can make the real velocity and plasma frequency far lower.", "The remaining notes are on the crystal's structure and ground state.", "r²SCAN leaves the 4f electron of trivalent Ce at the Fermi level, which can make an insulator a metal. A partly filled 4f shell has several states in r²SCAN, and a calculation can end in one that is up to 0.1 eV per atom above the lowest."], "structure": {"cell": {"a": 5.301, "c": 8.985}, "sites": [["Ce", "4f", "1/3", "2/3", 0.0704], ["Os", "2a", 0, 0, 0], ["Os", "6h", 0.8297, 0.6594, 0.25]], "relaxed_in": "r²SCAN", "starting_structure": "a calculated one from the Materials Project"}, "values": {"plasma_frequency_eV": 3.2, "rms_fermi_velocity_1e5_m_per_s": 2.66, "resistivity_times_mean_free_path_1e-16_ohm_m2": 13.5, "lowest_plasma_frequency_eV": 2.91, "highest_plasma_frequency_eV": 3.73, "resistivity_times_mean_free_path_along_best_axis_1e-16_ohm_m2": 10.5, "resistivity_times_mean_free_path_along_worst_axis_1e-16_ohm_m2": 15.8}, "ground_state": {"method": "r²SCAN", "program": "dft", "energy_above_hull_meV_per_atom": 0, "magnetic_order": "none"}, "notes_on_the_results": {"notes": ["The plasma frequency is 2.91 eV in the ab plane and 3.73 along c, with a root mean square of 3.20. On their own k-mesh, these sums have 1.01 states per eV and atom at the Fermi level.", "The resistivity times λ is 15.8 × 10⁻¹⁶ Ω m² in the ab plane and 10.5 along c, with a harmonic mean of 13.5."]}, "run_times": {"this_property": ["r²SCAN single point with band energies (12 atoms, 320 k-points, bands at 48 k-points): 54 s on 4 vCPUs (AMD EPYC).", "r²SCAN single point with band energies, 9 runs (12 atoms, 320 k-points): from 24 s (bands at 100 k-points) to 68 s (bands at 627 k-points) on 16 vCPUs (AMD EPYC), summing to 6.7 min.", "BoltzTraP2, band interpolation and Boltzmann transport, 5 runs (12 atoms, 17 bands): from 4 s (48 irreducible k-points) to 23 s (1,254 irreducible k-points) on 4 vCPUs (AMD EPYC), summing to 46 s.", "Together these used 1.9 vCPU-hours."]}}